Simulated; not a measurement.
{"formula": "La2Sc2Ge2O", "space_group": "I4/mmm", "property": "electric field gradients and quadrupole couplings", "method": {"name": "r²SCAN", "program": "dft", "known_error": "In our tests on 74 crystals, none a known magnet or with a U, 83 quadrupole couplings lay typically 10% from the measured ones, but small ones can be far off, and in four salts with nearly degenerate d orbitals Fe's Mössbauer splittings were mostly 1.6 to 3 times too large."}, "notes": ["The gradients are for atoms at rest. Vzz is the tensor's principal value of largest size. A coupling is the size of eQVzz/h, for the isotope's tabulated quadrupole moment Q (Stone, IAEA, INDC(NDS)-0833, 2021).", "The gradients are those of the magnetic state, whose order, uneven filling of the orbitals or slight distortion can give a site a gradient or an asymmetry that the structure's symmetry forbids. Where it makes a site's atoms differ, the largest is given. An NQR line leaves out the hyperfine field of that order, which would split it.", "The remaining notes are on the crystal's structure and ground state.", "r²SCAN can give a metal moments that are too large, or that the real one lacks, and can choose the wrong order."], "caution": "Some of these results are doubtful; see the notes after them.", "structure": {"cell": {"a": 4.327, "c": 16.38}, "sites": [["La", "4e", 0, 0, 0.174], ["Sc", "4c", 0, 0.5, 0], ["Ge", "4e", 0, 0, 0.3798], ["O", "2a", 0, 0, 0]], "relaxed_in": "r²SCAN", "starting_structure": "a calculated one from the Alexandria database"}, "values": {"sites": {"La": {"Vzz_1e21_V_per_m2": 5.19, "asymmetry": 0.0, "isotope": "139La", "quadrupole_coupling_size_MHz": 25.9, "highest_NQR_line_MHz": 5.54}, "Sc": {"Vzz_1e21_V_per_m2": -2.64, "asymmetry": 0.01, "Vzz_axis": "at right angles to c (towards a neighbouring O)", "isotope": "45Sc", "quadrupole_coupling_size_MHz": 14.0, "highest_NQR_line_MHz": 3.01}, "Ge": {"Vzz_1e21_V_per_m2": 0.33, "asymmetry": 0.0, "isotope": "73Ge", "quadrupole_coupling_size_MHz": 1.54, "highest_NQR_line_MHz": 0.257}, "O": {"Vzz_1e21_V_per_m2": 1.45, "asymmetry": 0.0, "isotope": "17O", "quadrupole_coupling_size_MHz": 0.896, "highest_NQR_line_MHz": 0.269}}}, "ground_state": {"method": "r²SCAN", "program": "dft", "energy_above_hull_meV_per_atom": 0, "magnetic_order": "ferromagnetic"}, "notes_on_the_results": {"notes": ["Among the atoms of Sc, Vzz lies along 2 different directions.", "At La, Ge and O, a coarser mesh of k-points may change the gradient by up to a quarter, or by 0.04 × 10²¹ V/m² where it is small."]}, "run_times": {"this_property": ["r²SCAN single point with electric field gradients, 2 runs (7 atoms, spin-polarised): 43 s (1,600 k-points) and 60 s (2,700 k-points) on 16 vCPUs (AMD EPYC)."]}}